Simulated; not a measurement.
{"material": "Al₀.₅₆₂₅Ga₀.₄₃₇₅As₀.₁₈₇₅Sb₀.₈₁₂₅/CdS₀.₃₇₅Se₀.₅Te₀.₁₂₅ on GaSb(110)", "family": "junctions between semiconductors of different families", "design": {"substrate": "GaSb", "face": "110", "first": "Al0.5625Ga0.4375As0.1875Sb0.8125", "second": "CdS0.375Se0.5Te0.125"}, "junction": "Al₀.₅₆₂₅Ga₀.₄₃₇₅As₀.₁₈₇₅Sb₀.₈₁₂₅/CdS₀.₃₇₅Se₀.₅Te₀.₁₂₅ on GaSb(110)", "substrate": "GaSb", "face": "110", "method": "VASP. Each layer is strained to the substrate's lattice and relaxed in r²SCAN+rVV10. Its band edges are HSE06's, plus the shift that spin–orbit coupling gives the valence edge in r²SCAN. A superlattice of the two, relaxed in r²SCAN, lines them up. An alloy's conduction edge is the centre of its lowest unfolded valley. Its valence edge comes from the centre of its cell's three top levels, split again by the standard three-band formula, with its parents' calculated splitting under this strain and the cell's own strength of spin–orbit coupling.", "check_against_measurements": {"summary": "Against 14 measured junctions between families, the barrier for holes missed by 0.38 eV on average and by up to 0.75. Ten have germanium or its tin alloy as one side, six of them from one laboratory, and all ten steps came out too large in size. Only two join a III–V to a II–VI, and both came out about 0.2 eV too small. The other two, with silicon and copper chloride, came out 0.6 eV too small, and silicon-rich layers were left out of these rules after that was seen. Ten were measured on (001), where the offset depends on the interface's make-up, and all were calculated on (110). Barriers for electrons missed by 0.34 on average, their changes were no better than predicting none, and the gaps weren't scored.", "properties": {"barrier for holes": {"bar": "missed, with values 0.38 eV off on average against a bar of 0.34, though its error in a change is 0.17 where predicting no change has 0.49", "least_change_taken_as_resolved": "0.65 eV"}}, "failed": {"barrier for electrons": "an error in a change of 0.34 eV, against a bar of 0.17 and 0.33 for predicting no change"}}, "limits": "The atoms are at rest and the interfaces abrupt. Each layer is taken as coherent and uniform, whether or not it could be grown so. This method's gaps are mostly too small, by up to about 0.3 eV in cubic III–V compounds, 0.5 in cubic II–VI ones and 0.9 in ZnO, so it can close a narrow gap that is really open. Real interfaces between families mix and dope each other, which is left out. Against the centre of the top levels in cells of 256 atoms, in r²SCAN without spin–orbit coupling, an alloy's valence edge was mostly within 0.04 eV, but up to 0.12 too low in alloys of very unlike anions, whose highest, partly localised level lay up to 0.18 above it. The small cell also mixes the valleys, so the conduction edge can lie 0.3 eV above the cell's lowest level, and is then uncertain by about 0.1.", "definition": "A barrier is the step in energy that a carrier meets in passing from the first layer into the second, as the mean of the superlattice's two interfaces. For electrons it is the second layer's conduction edge less the first's, and for holes the first layer's valence edge less the second's.", "barriers_eV": {"HSE06": {"electrons": -1.047, "holes": 1.185}, "HSE06 with spin–orbit coupling": {"electrons": -1.047, "holes": 1.23}}, "alignment_as_calculated": "of type II, with electrons in the second layer and holes in the first, whose edges lie 0.13 eV apart (within the method's error of touching)", "first_layer": {"material": "Al0.5625Ga0.4375As0.1875Sb0.8125", "cell": "one special quasirandom structure of 32 atoms", "unstrained_a_by_Vegards_law_A": 6.05, "mean_strain_in_plane_percent": 0.98, "strain_along_growth_axis_percent": -0.5, "mean_tensile_stress_in_plane_GPa": 1.2, "mean_bond_lengths_A": {"Al–As": 2.509, "Al–Sb": 2.67, "Ga–As": 2.521, "Ga–Sb": 2.652}, "band_gap_eV": {"HSE06": 1.34, "HSE06 with spin–orbit coupling": 1.178}, "HSE06_valleys_above_conduction_edge_eV": {"Γ": [0.0], "L": [0.03, 0.02, 0.14, 0.17], "Δ": [0.21, 0.2, 0.21], "X": [0.26, 0.26, 0.21]}, "splitting_of_top_two_valence_bands_from_its_parents_under_this_strain_eV": 0.078, "small_cells_own_highest_level_above_the_valence_edge_eV": 0.028, "structure_before_relaxing": {"cell_A": [[8.639, 0.0, 0.0], [0.0, 12.218, 0.0], [0.0, 0.0, 8.506]], "symbols": ["Al", "Sb", "Al", "Sb", "Al", "Sb", "Al", "Sb", "Al", "Sb", "Ga", "Sb", "Ga", "Sb", "Al", "Sb", "Al", "Sb", "Ga", "As", "Ga", "Sb", "Al", "Sb", "Ga", "Sb", "Ga", "As", "Ga", "Sb", "Al", "As"], "positions_A": [[0.0, 0.0, 1.063], [0.0, 1.527, 3.19], [2.16, 3.054, 3.19], [2.16, 4.582, 1.063], [0.0, 0.0, 5.316], [0.0, 1.527, 7.443], [2.16, 3.054, 7.443], [2.16, 4.582, 5.316], [0.0, 6.109, 1.063], [0.0, 7.636, 3.19], [2.16, 9.164, 3.19], [2.16, 10.691, 1.063], [0.0, 6.109, 5.316], [0.0, 7.636, 7.443], [2.16, 9.164, 7.443], [2.16, 10.691, 5.316], [4.32, 0.0, 1.063], [4.32, 1.527, 3.19], [6.48, 3.054, 3.19], [6.48, 4.582, 1.063], [4.32, 0.0, 5.316], [4.32, 1.527, 7.443], [6.48, 3.054, 7.443], [6.48, 4.582, 5.316], [4.32, 6.109, 1.063], [4.32, 7.636, 3.19], [6.48, 9.164, 3.19], [6.48, 10.691, 1.063], [4.32, 6.109, 5.316], [4.32, 7.636, 7.443], [6.48, 9.164, 7.443], [6.48, 10.691, 5.316]]}, "structure_after_relaxing": {"cell_A": [[8.639, 0.0, 0.0], [0.0, 12.218, 0.0], [0.0, 0.0, 8.513]], "symbols": ["Al", "Sb", "Al", "Sb", "Al", "Sb", "Al", "Sb", "Al", "Sb", "Ga", "Sb", "Ga", "Sb", "Al", "Sb", "Al", "Sb", "Ga", "As", "Ga", "Sb", "Al", "Sb", "Ga", "Sb", "Ga", "As", "Ga", "Sb", "Al", "As"], "positions_A": [[-0.118, -0.094, 1.069], [-0.06, 1.518, 3.175], [2.163, 3.004, 3.191], [2.17, 4.598, 1.064], [-0.132, -0.069, 5.312], [-0.055, 1.506, 7.463], [2.164, 2.999, 7.45], [2.16, 4.605, 5.32], [-0.124, 6.041, 1.066], [-0.042, 7.675, 3.177], [2.166, 9.133, 3.177], [2.16, 10.7, 1.069], [-0.019, 6.14, 5.316], [-0.058, 7.665, 7.464], [2.164, 9.121, 7.461], [2.169, 10.701, 5.311], [4.44, -0.103, 1.067], [4.378, 1.509, 3.175], [6.475, 3.132, 3.108], [6.472, 4.589, 1.074], [4.437, -0.057, 5.311], [4.375, 1.498, 7.461], [6.477, 3.137, 7.557], [6.482, 4.598, 5.317], [4.432, 6.057, 1.069], [4.366, 7.668, 3.178], [6.479, 9.294, 3.2], [6.482, 10.679, 1.067], [4.341, 6.133, 5.318], [4.379, 7.658, 7.466], [6.478, 9.321, 7.441], [6.472, 10.695, 5.316]]}}, "second_layer": {"material": "CdS0.375Se0.5Te0.125", "cell": "one special quasirandom structure of 32 atoms", "unstrained_a_by_Vegards_law_A": 6.072, "mean_strain_in_plane_percent": 0.61, "strain_along_growth_axis_percent": -0.65, "mean_tensile_stress_in_plane_GPa": 0.5, "mean_bond_lengths_A": {"Cd–S": 2.566, "Cd–Se": 2.654, "Cd–Te": 2.782}, "band_gap_eV": {"HSE06": 1.477, "HSE06 with spin–orbit coupling": 1.361}, "HSE06_valleys_above_conduction_edge_eV": {"Γ": [0.0], "L": [1.77, 1.77, 1.84, 1.84], "X": [2.37, 2.37, 2.35], "Δ": [2.48, 2.48, 2.46]}, "splitting_of_top_two_valence_bands_from_its_parents_under_this_strain_eV": 0.037, "small_cells_own_highest_level_above_the_valence_edge_eV": 0.018, "structure_before_relaxing": {"cell_A": [[8.639, 0.0, 0.0], [0.0, 12.218, 0.0], [0.0, 0.0, 8.556]], "symbols": ["Cd", "S", "Cd", "S", "Cd", "Se", "Cd", "Se", "Cd", "Se", "Cd", "Se", "Cd", "Se", "Cd", "Se", "Cd", "S", "Cd", "S", "Cd", "S", "Cd", "Te", "Cd", "S", "Cd", "Te", "Cd", "Se", "Cd", "Se"], "positions_A": [[0.0, 0.0, 1.069], [0.0, 1.527, 3.208], [2.16, 3.054, 3.208], [2.16, 4.582, 1.069], [0.0, 0.0, 5.347], [0.0, 1.527, 7.486], [2.16, 3.054, 7.486], [2.16, 4.582, 5.347], [0.0, 6.109, 1.069], [0.0, 7.636, 3.208], [2.16, 9.164, 3.208], [2.16, 10.691, 1.069], [0.0, 6.109, 5.347], [0.0, 7.636, 7.486], [2.16, 9.164, 7.486], [2.16, 10.691, 5.347], [4.32, 0.0, 1.069], [4.32, 1.527, 3.208], [6.48, 3.054, 3.208], [6.48, 4.582, 1.069], [4.32, 0.0, 5.347], [4.32, 1.527, 7.486], [6.48, 3.054, 7.486], [6.48, 4.582, 5.347], [4.32, 6.109, 1.069], [4.32, 7.636, 3.208], [6.48, 9.164, 3.208], [6.48, 10.691, 1.069], [4.32, 6.109, 5.347], [4.32, 7.636, 7.486], [6.48, 9.164, 7.486], [6.48, 10.691, 5.347]]}, "structure_after_relaxing": {"cell_A": [[8.639, 0.0, 0.0], [0.0, 12.218, 0.0], [0.0, 0.0, 8.531]], "symbols": ["Cd", "S", "Cd", "S", "Cd", "Se", "Cd", "Se", "Cd", "Se", "Cd", "Se", "Cd", "Se", "Cd", "Se", "Cd", "S", "Cd", "S", "Cd", "S", "Cd", "Te", "Cd", "S", "Cd", "Te", "Cd", "Se", "Cd", "Se"], "positions_A": [[0.1, 0.098, 1.13], [0.033, 1.582, 3.193], [2.163, 3.02, 3.141], [2.18, 4.56, 1.092], [0.0, 0.059, 5.264], [0.032, 1.575, 7.468], [2.223, 3.092, 7.529], [2.186, 4.533, 5.312], [-0.002, 5.943, 1.075], [0.033, 7.615, 3.157], [2.226, 9.13, 3.19], [2.186, 10.728, 1.089], [0.106, 6.132, 5.332], [0.038, 7.606, 7.512], [2.162, 9.203, 7.47], [2.181, 10.742, 5.307], [4.226, 0.168, 1.065], [4.287, 1.576, 3.191], [6.478, 2.914, 3.06], [6.457, 4.555, 1.095], [4.315, 0.129, 5.328], [4.283, 1.571, 7.47], [6.412, 2.981, 7.617], [6.46, 4.55, 5.317], [4.318, 6.011, 1.13], [4.282, 7.604, 3.155], [6.41, 9.018, 3.278], [6.46, 10.731, 1.083], [4.219, 6.199, 5.267], [4.283, 7.601, 7.504], [6.479, 9.085, 7.371], [6.456, 10.743, 5.303]]}}, "superlattice_before_relaxing": {"cell_A": [[8.639, 0.0, 0.0], [0.0, 12.218, 0.0], [0.0, 0.0, 34.088]], "symbols": ["Al", "Sb", "Al", "Sb", "Al", "Sb", "Al", "Sb", "Al", "Sb", "Ga", "Sb", "Ga", "Sb", "Al", "Sb", "Al", "Sb", "Ga", "As", "Ga", "Sb", "Al", "Sb", "Ga", "Sb", "Ga", "As", "Ga", "Sb", "Al", "As", "Al", "Sb", "Al", "Sb", "Al", "Sb", "Al", "Sb", "Al", "Sb", "Ga", "Sb", "Ga", "Sb", "Al", "Sb", "Al", "Sb", "Ga", "As", "Ga", "Sb", "Al", "Sb", "Ga", "Sb", "Ga", "As", "Ga", "Sb", "Al", "As", "Cd", "S", "Cd", "S", "Cd", "Se", "Cd", "Se", "Cd", "Se", "Cd", "Se", "Cd", "Se", "Cd", "Se", "Cd", "S", "Cd", "S", "Cd", "S", "Cd", "Te", "Cd", "S", "Cd", "Te", "Cd", "Se", "Cd", "Se", "Cd", "S", "Cd", "S", "Cd", "Se", "Cd", "Se", "Cd", "Se", "Cd", "Se", "Cd", "Se", "Cd", "Se", "Cd", "S", "Cd", "S", "Cd", "S", "Cd", "Te", "Cd", "S", "Cd", "Te", "Cd", "Se", "Cd", "Se"], "positions_A": [[8.522, 12.124, 1.069], [8.58, 1.518, 3.175], [2.163, 3.004, 3.191], [2.17, 4.598, 1.064], [8.507, 12.149, 5.312], [8.585, 1.506, 7.463], [2.164, 2.999, 7.45], [2.16, 4.605, 5.32], [8.515, 6.041, 1.066], [8.598, 7.675, 3.177], [2.166, 9.133, 3.177], [2.16, 10.7, 1.069], [8.621, 6.14, 5.316], [8.581, 7.665, 7.464], [2.164, 9.121, 7.461], [2.169, 10.701, 5.311], [4.44, 12.115, 1.067], [4.378, 1.509, 3.175], [6.475, 3.132, 3.108], [6.472, 4.589, 1.074], [4.437, 12.161, 5.311], [4.375, 1.498, 7.461], [6.477, 3.137, 7.557], [6.482, 4.598, 5.317], [4.432, 6.057, 1.069], [4.366, 7.668, 3.178], [6.479, 9.294, 3.2], [6.482, 10.679, 1.067], [4.341, 6.133, 5.318], [4.379, 7.658, 7.466], [6.478, 9.321, 7.441], [6.472, 10.695, 5.316], [8.522, 12.124, 9.582], [8.58, 1.518, 11.688], [2.163, 3.004, 11.704], [2.17, 4.598, 9.577], [8.507, 12.149, 13.825], [8.585, 1.506, 15.976], [2.164, 2.999, 15.963], [2.16, 4.605, 13.833], [8.515, 6.041, 9.579], [8.598, 7.675, 11.69], [2.166, 9.133, 11.69], [2.16, 10.7, 9.582], [8.621, 6.14, 13.829], [8.581, 7.665, 15.977], [2.164, 9.121, 15.974], [2.169, 10.701, 13.824], [4.44, 12.115, 9.58], [4.378, 1.509, 11.688], [6.475, 3.132, 11.621], [6.472, 4.589, 9.587], [4.437, 12.161, 13.824], [4.375, 1.498, 15.974], [6.477, 3.137, 16.07], [6.482, 4.598, 13.83], [4.432, 6.057, 9.582], [4.366, 7.668, 11.691], [6.479, 9.294, 11.713], [6.482, 10.679, 9.58], [4.341, 6.133, 13.831], [4.379, 7.658, 15.979], [6.478, 9.321, 15.954], [6.472, 10.695, 13.829], [0.1, 0.098, 18.156], [0.033, 1.582, 20.219], [2.163, 3.02, 20.167], [2.18, 4.56, 18.118], [0.0, 0.059, 22.29], [0.032, 1.575, 24.494], [2.223, 3.092, 24.555], [2.186, 4.533, 22.338], [8.638, 5.943, 18.101], [0.033, 7.615, 20.183], [2.226, 9.13, 20.216], [2.186, 10.728, 18.115], [0.106, 6.132, 22.358], [0.038, 7.606, 24.538], [2.162, 9.203, 24.496], [2.181, 10.742, 22.333], [4.226, 0.168, 18.091], [4.287, 1.576, 20.217], [6.478, 2.914, 20.086], [6.457, 4.555, 18.121], [4.315, 0.129, 22.354], [4.283, 1.571, 24.496], [6.412, 2.981, 24.643], [6.46, 4.55, 22.343], [4.318, 6.011, 18.156], [4.282, 7.604, 20.181], [6.41, 9.018, 20.304], [6.46, 10.731, 18.109], [4.219, 6.199, 22.293], [4.283, 7.601, 24.53], [6.479, 9.085, 24.397], [6.456, 10.743, 22.329], [0.1, 0.098, 26.687], [0.033, 1.582, 28.75], [2.163, 3.02, 28.698], [2.18, 4.56, 26.649], [0.0, 0.059, 30.821], [0.032, 1.575, 33.025], [2.223, 3.092, 33.086], [2.186, 4.533, 30.869], [8.638, 5.943, 26.632], [0.033, 7.615, 28.714], [2.226, 9.13, 28.747], [2.186, 10.728, 26.646], [0.106, 6.132, 30.889], [0.038, 7.606, 33.069], [2.162, 9.203, 33.027], [2.181, 10.742, 30.864], [4.226, 0.168, 26.622], [4.287, 1.576, 28.748], [6.478, 2.914, 28.617], [6.457, 4.555, 26.652], [4.315, 0.129, 30.885], [4.283, 1.571, 33.027], [6.412, 2.981, 33.174], [6.46, 4.55, 30.874], [4.318, 6.011, 26.687], [4.282, 7.604, 28.712], [6.41, 9.018, 28.835], [6.46, 10.731, 26.64], [4.219, 6.199, 30.824], [4.283, 7.601, 33.061], [6.479, 9.085, 32.928], [6.456, 10.743, 30.86]]}, "superlattice_after_relaxing": {"cell_A": [[8.639, 0.0, 0.0], [0.0, 12.218, 0.0], [0.0, 0.0, 34.088]], "symbols": ["Al", "Sb", "Al", "Sb", "Al", "Sb", "Al", "Sb", "Al", "Sb", "Ga", "Sb", "Ga", "Sb", "Al", "Sb", "Al", "Sb", "Ga", "As", "Ga", "Sb", "Al", "Sb", "Ga", "Sb", "Ga", "As", "Ga", "Sb", "Al", "As", "Al", "Sb", "Al", "Sb", "Al", "Sb", "Al", "Sb", "Al", "Sb", "Ga", "Sb", "Ga", "Sb", "Al", "Sb", "Al", "Sb", "Ga", "As", "Ga", "Sb", "Al", "Sb", "Ga", "Sb", "Ga", "As", "Ga", "Sb", "Al", "As", "Cd", "S", "Cd", "S", "Cd", "Se", "Cd", "Se", "Cd", "Se", "Cd", "Se", "Cd", "Se", "Cd", "Se", "Cd", "S", "Cd", "S", "Cd", "S", "Cd", "Te", "Cd", "S", "Cd", "Te", "Cd", "Se", "Cd", "Se", "Cd", "S", "Cd", "S", "Cd", "Se", "Cd", "Se", "Cd", "Se", "Cd", "Se", "Cd", "Se", "Cd", "Se", "Cd", "S", "Cd", "S", "Cd", "S", "Cd", "Te", "Cd", "S", "Cd", "Te", "Cd", "Se", "Cd", "Se"], "positions_A": [[8.536, 12.275, 1.021], [8.58, 1.715, 3.113], [2.159, 3.201, 3.218], [2.164, 4.745, 1.076], [8.511, 12.349, 5.27], [8.586, 1.704, 7.429], [2.162, 3.2, 7.465], [2.154, 4.803, 5.336], [8.53, 6.188, 1.029], [8.591, 7.881, 3.115], [2.162, 9.341, 3.187], [2.166, 10.885, 1.073], [8.619, 6.342, 5.265], [8.583, 7.857, 7.426], [2.161, 9.318, 7.473], [2.167, 10.896, 5.324], [4.419, 12.311, 0.971], [4.374, 1.713, 3.103], [6.475, 3.337, 3.163], [6.481, 4.766, 1.141], [4.434, 12.359, 5.255], [4.37, 1.697, 7.418], [6.475, 3.328, 7.573], [6.48, 4.801, 5.353], [4.419, 6.166, 1.096], [4.366, 7.88, 3.137], [6.478, 9.52, 3.246], [6.468, 10.914, 1.176], [4.334, 6.328, 5.277], [4.373, 7.85, 7.434], [6.476, 9.508, 7.439], [6.473, 10.9, 5.342], [8.521, 12.32, 9.548], [8.571, 1.699, 11.664], [2.16, 3.17, 11.728], [2.169, 4.782, 9.605], [8.523, 12.354, 13.82], [8.641, 1.734, 15.945], [2.166, 3.262, 16.033], [2.158, 4.792, 13.845], [8.517, 6.23, 9.543], [8.592, 7.876, 11.64], [2.166, 9.323, 11.706], [2.159, 10.897, 9.595], [8.638, 6.323, 13.758], [8.636, 7.793, 15.921], [2.167, 9.31, 15.997], [2.167, 10.896, 13.854], [4.437, 12.313, 9.54], [4.381, 1.691, 11.661], [6.472, 3.324, 11.64], [6.472, 4.78, 9.598], [4.424, 12.363, 13.812], [4.322, 1.723, 15.941], [6.477, 3.25, 16.046], [6.482, 4.797, 13.848], [4.431, 6.247, 9.55], [4.371, 7.866, 11.652], [6.478, 9.502, 11.666], [6.48, 10.882, 9.548], [4.322, 6.313, 13.773], [4.328, 7.785, 15.936], [6.477, 9.321, 15.727], [6.475, 10.896, 13.78], [0.101, 0.033, 18.099], [0.036, 1.384, 20.26], [2.16, 2.824, 20.126], [2.171, 4.412, 18.04], [-0.004, -0.15, 22.323], [0.028, 1.367, 24.52], [2.22, 2.886, 24.536], [2.186, 4.329, 22.313], [8.631, 5.932, 17.984], [0.034, 7.399, 20.225], [2.221, 8.906, 20.207], [2.17, 10.544, 18.094], [0.1, 5.922, 22.403], [0.03, 7.406, 24.569], [2.161, 8.997, 24.476], [2.182, 10.539, 22.312], [4.225, 0.048, 18.115], [4.285, 1.385, 20.285], [6.481, 2.7, 20.016], [6.469, 4.406, 18.036], [4.319, -0.075, 22.407], [4.286, 1.366, 24.539], [6.414, 2.791, 24.613], [6.461, 4.336, 22.291], [4.329, 5.977, 18.044], [4.283, 7.396, 20.215], [6.416, 8.802, 20.245], [6.476, 10.577, 18.058], [4.226, 5.993, 22.33], [4.288, 7.402, 24.555], [6.479, 8.902, 24.393], [6.453, 10.527, 22.291], [0.093, -0.115, 26.711], [0.039, 1.378, 28.769], [2.163, 2.838, 28.694], [2.179, 4.359, 26.635], [-0.006, -0.185, 30.808], [-0.039, 1.342, 33.053], [2.241, 2.85, 33.153], [2.193, 4.3, 30.898], [8.633, 5.744, 26.668], [0.039, 7.379, 28.78], [2.228, 8.907, 28.73], [2.184, 10.514, 26.635], [0.092, 5.889, 30.963], [-0.052, 7.517, 33.085], [2.174, 9.075, 33.107], [2.184, 10.522, 30.839], [4.234, -0.052, 26.661], [4.283, 1.372, 28.777], [6.479, 2.706, 28.615], [6.458, 4.345, 26.646], [4.334, -0.117, 30.879], [4.377, 1.303, 33.101], [6.416, 2.945, 33.342], [6.452, 4.305, 30.896], [4.322, 5.809, 26.714], [4.282, 7.374, 28.762], [6.415, 8.785, 28.901], [6.463, 10.497, 26.685], [4.234, 5.983, 30.897], [4.365, 7.51, 33.083], [6.46, 9.213, 33.279], [6.462, 10.508, 30.931]]}, "run_times": ["r²SCAN+rVV10 relaxation of a strained layer in VASP, 2 runs (32 atoms): 1,339 to 2,086 s each on 16 vCPUs (AMD EPYC, Intel Xeon).", "r²SCAN and HSE06 levels of a strained layer in VASP, 2 runs (32 atoms): 1,773 to 1,851 s each on 16 vCPUs (AMD EPYC).", "r²SCAN levels of a strained layer, without and with spin–orbit coupling, in VASP, 2 runs (32 atoms): 863 to 875 s each on 16 vCPUs (AMD EPYC).", "r²SCAN relaxation of the superlattice in VASP, 2 runs (128 atoms): 1,762 to 5,609 s each on 60 vCPUs (Intel Xeon)."]}